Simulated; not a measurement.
{"fragment": "SiI", "formula": "SiI", "covered_by": "Si*, 9 in the cell, or 7.3 a nm²", "face": "tetragonal MoSi₂(112)", "about": "Part of a network of reactions for the thermal atomic layer deposition of MoSi2 on itself. The slab was cut from the crystal at rev-vdW-DF2's lattice (a = 3.215, c = 7.867 Å), and is 8.3 Å thick, with its lowest 57% of atoms held and Si outermost. In rev-vdW-DF2 it had the lowest surface energy of 19 endings of 9 low-index faces that aren't polar, each in its smallest cell, at chemical potentials midway between those of the film's equilibria with its two neighbouring solids. In rev-vdW-DF2's tests of this slab with Cl, CO and an adatom, a finer k-mesh than the energies' moved an energy of adsorption by up to 0.02 eV (1.8%), a wider cell (where the site was the same) by 0.03 eV (2.3%), and more held layers by 0.09 eV (7.4%), where the percentages are of those energies' mean size. Its outer atoms shift off their symmetric places, in patterns that lie within 0.02 eV a cell of one another. The film is taken to be this form of the crystal, though it may grow in another, or be amorphous.", "method": "Plane-wave PAW DFT in our DFT code. rev-vdW-DF2 made the structures and vibrations, from starts that learned potentials proposed, and r²SCAN+rVV10, optB88-vdW and RPBE are single points on those structures. optB88-vdW is close kin to rev-vdW-DF2, so their agreement shows little. RPBE has no dispersion, so it binds large fragments too weakly, to the slab and to each other. A star marks what is adsorbed. Energies are electronic, with no zero-point energy unless they say so. PET-MAD ran with D3 dispersion. The slab is Mo24Si60, with its lowest 48 atoms held, in a cell of 1.24 nm² by 25 Å, with a dipole correction. Its k-mesh is 2×2 shifted for structures and 3×3 for energies, which are extrapolated from a Gaussian smearing of 0.2 eV. Each energy had a search for lower electronic states. rev-vdW-DF2's also tested for a magnet, and the other methods have spin only where it found one. In a bond or a structure the slab's atoms are marked (s) and the layer's (l), and z is from the slab's highest atom under the layer alone. Atoms count as bonded within 1.22 times the sum of their covalent radii plus 0.1 Å, and hollows of different stacking aren't told apart. Wavenumbers are with the slab held still, so by the reduced mass the stretch of a bond to one of its atoms is too low, by up to about half where that atom is much the lighter. The layer is held still too, so the stretch of a heavy atom's bond to one of its light atoms can be several times too low. The layer serves as the surface. Its atoms stay near their places in the lowest arrangement found in which all touch the slab, and none of the slab's moves by over about 1.8 Å. Each energy is taken against that layer alone. Whatever the equation names is added to the whole layer. Whether such a layer would form, or last at a process's temperature, isn't tested here.", "the_layer_alone_in_rev-vdW-DF2": {"copies_by_their_bonds": {"Si to 1 Mo and 3 Si": 4, "Si to 1 Mo and 1 Si": 2, "Si to 1 Mo and 2 Si": 2, "Si to 2 Mo and 5 Si": 1}, "contacts_of_bonding_length_between_copies": {"Si–Si": 6}, "it_rebuilds_the_face": "It moves atoms of the slab by up to about 1.8 Å."}, "known_errors": ["Against 9 binding energies of H, O and small molecules on Ru, Rh and Ir, derived from measurements, the mean absolute error was 0.33 eV (29% of the mean size) in rev-vdW-DF2, 0.49 (43%) in r²SCAN+rVV10, 0.33 (29%) in optB88-vdW and 0.29 (25%) in RPBE. In rev-vdW-DF2, all of them were too strong. RPBE's error is mostly that of NH₃ and two alkanes, which it binds too weakly or not at all. In rev-vdW-DF2, 7 differences between them of over 0.2 eV (0.61 on average) were 25% off, and 100% had the right sign. So rev-vdW-DF2 missed our pass mark (0.2 eV and 25%, with differences under 50% off and 85% right in sign). Trends between faces are barely tested. No measured case had a halogen, a precursor or a large ligand, or was on Mo or a compound.", "That check is of clean faces. Among spectators only two values were checked, water's binding among O on Ru and CO's barrier to burning among O on Rh (with 0.44 of a layer, against the measured 0.5), and the mean absolute error was 0.18 eV (20% of the mean size) in rev-vdW-DF2, 0.33 (37%) in r²SCAN+rVV10, 0.18 (21%) in optB88-vdW and 0.27 (30%) in RPBE. These are too few for a pass.", "A lower arrangement may exist. A fragment that is no step's reactant has seldom had such a start.", "Of 161 random states and tops on covered faces, a search twice as long from another seed found one lower by over 0.1 eV for 29 (18%), by 1.12 eV at most, and only a higher one for 25. It found one for 1 of the 2 that had none.", "In 14 random cases with no spin in the narrower cells, VASP's r²SCAN+rVV10 gave the saddles' heights over their two ends within 0.008 eV of this program's on average (1.0% of their mean size), and 0.04 eV at worst."], "search": "The learned potential PET-MAD relaxed 40 starts, and then 16 changes to the lowest. Another learned potential relaxed the lowest again, with more starts. DFT relaxed 5 of the proposed structures.", "reaction": "SiH4(g) + HI(g) → SiI* + 2.5 H2(g)", "its_energy_eV": {"covered": {"rev-vdW-DF2": -0.94, "r²SCAN+rVV10": -0.81, "optB88-vdW": -0.97, "RPBE": -0.28, "range": "0.69 eV, 92% of their mean size (0.16 eV without RPBE)", "signs": "agree"}, "clean": {"rev-vdW-DF2": -1.22, "r²SCAN+rVV10": -1.24, "optB88-vdW": -1.1, "RPBE": -0.7}}, "rise_from_the_clean_face_eV": {"rev-vdW-DF2": 0.29, "r²SCAN+rVV10": 0.43, "optB88-vdW": 0.13, "RPBE": 0.41, "range": "0.30 eV, 95% of their mean size (0.30 eV without RPBE)", "signs": "agree"}, "in_rev-vdW-DF2": {"bonded": "Si to 2 Si", "bonded_on_the_clean_face": "Si to 1 Mo and 4 Si", "bonds_to_the_slab_Å": {"Si1–Si(l)": [2.38, 2.42]}, "own_bonds_Å": {"Si1–I2": 2.64}, "bader_charge_e": -0.01, "bader_charges_e": {"Si1": 0.41, "I2": -0.42}, "work_function_eV": {"the_layer_alone": 4.62, "with_it": 5.02}, "wavenumbers_cm-1": "28 40 62 227 244 295", "structure_Å": "Si1 0.00 0.00 2.50; I2 -1.28 2.26 2.94; Si(l) -1.40 -0.45 0.64; Si(l) 0.96 0.96 0.50"}, "doubts": ["Some of these results are doubtful; see the notes after them."], "notes_on_the_results": {"doubts": ["SiI* moves an atom of the slab or the layer by 1.04 Å, so it doesn't simply lie on the face as that was cut.", "In rev-vdW-DF2 1 of 5 starts of SiI* didn't stay as they were. The lowest of those became I* + Si*, 0.17 eV above the given state, which may be short-lived.", "SiI* on the clean face moves distant atoms of the slab by up to 0.43 Å, so its energy may include a change of the face itself.", "In rev-vdW-DF2 1 of 5 starts of SiI* on the clean face didn't stay as they were. The lowest of those became I* + Si*, 0.56 eV below the given state, which may be short-lived."]}, "run_times": ["a search for a fragment's layers with the learned potential PET-MAD (113 atoms): 2,237 s on 16 vCPUs (AMD EPYC).", "anneals by molecular dynamics, and relaxations with a learned potential, and not DFT (93 atoms): 83 s on one shared H100.", "relaxations with a learned potential, and not DFT, 2 runs (93 to 95 atoms): 1 to 8 s each on one shared H100.", "rev-vdW-DF2 relaxation of a slab in our DFT code, 10 runs (93 to 95 atoms): 57 to 523 s each on 16 vCPUs (AMD EPYC, Intel Xeon).", "rev-vdW-DF2 single point on a slab in our DFT code, with a search for lower electronic states, 5 runs (93 to 95 atoms): 21 to 315 s each on 16 vCPUs (AMD EPYC, Intel Xeon).", "a search for a fragment's poses with the learned potential PET-MAD (95 atoms): 185 s on 16 vCPUs (AMD EPYC).", "r²SCAN+rVV10 single point on a slab in our DFT code, with a search for lower electronic states, 3 runs (93 to 95 atoms): 89 to 215 s each on 16 vCPUs (AMD EPYC, Intel Xeon).", "optB88-vdW single point on a slab in our DFT code, with a search for lower electronic states, 3 runs (93 to 95 atoms): 38 to 57 s each on 16 vCPUs (AMD EPYC, Intel Xeon).", "RPBE single point on a slab in our DFT code, with a search for lower electronic states, 3 runs (93 to 95 atoms): 24 to 134 s each on 16 vCPUs (AMD EPYC, Intel Xeon).", "rev-vdW-DF2 force constants of an adsorbate by finite differences in our DFT code (95 atoms): 187 s on 16 vCPUs (AMD EPYC)."]}